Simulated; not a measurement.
{"formula": "Rb2CuCrSe4", "space_group": "Fddd", "property": "magnetic ground state among collinear orders", "method": {"name": "r²SCAN+rVV10", "program": "dft", "known_error": "On metals of V to Ni other than oxides and halides in our tests, it told rightly whether a magnet has a net moment or is an antiferromagnet in 82 of 96, made strong magnets' net moments 14% too large on average, and gave moments to 13 of 22 that have no magnetic order. Its competing phases and elements may have used any of our builds. Put on one zero, their energies agreed within 0.13 meV per atom in nine of ten, but about one magnetic run in fifty ended in another state."}, "notes": ["The moments are spins alone, and a site's is that within a sphere whose radius is about 0.4 of its atom's shortest bond.", "The polarisation is averaged over about 0.1 eV.", "Without a U, r²SCAN+rVV10 can turn an insulating sulfide or selenide with moments into a metal, as r²SCAN did GaV₄S₈ in our tests, though most such metals had no gap in HSE06 either.", "r²SCAN+rVV10 can give a metal moments that are too large, or that the real one lacks, and can choose the wrong order."], "caution": "Some of these results are doubtful; see the notes after them.", "structure": {"origin_choice": 2, "cell": {"a": 5.692, "b": 13.341, "c": 23.86}, "sites": [["Rb", "16g", 0.125, 0.125, 0.4453], ["Cu", "8a", 0.125, 0.125, 0.125], ["Cr", "8b", 0.125, 0.125, 0.625], ["Se", "32h", 0.11, 0.2772, 0.9301]], "relaxed_in": "r²SCAN+rVV10", "starting_structure": "a calculated one from the Alexandria database"}, "values": {"magnetic_order": "ferromagnetic", "kind_of_order_is_decided_in_this_method": false, "net_moment_μB_per_formula_unit": 1.0, "magnetisation_T": 0.051, "site_moments_μB": {"Cu": -0.13, "Cr": 1.54, "Se": -0.08}, "spin_polarisation_at_fermi_level_percent": 100, "whole_band_gap_of_the_insulating_spin_eV": 1.78, "list_of_orders": [{"order": "parallel spins", "energy_meV_per_magnetic_atom": 0}, {"order": "spins opposed in none of the Cr–Cr pairs at 5.69 Å, half at 6.98 Å and none at 7.25 Å", "energy_meV_per_magnetic_atom": 2.4}, {"order": "spins opposed in none of the Cr–Cr pairs at 5.69 Å, all at 6.98 Å and none at 7.25 Å", "energy_meV_per_magnetic_atom": 5.3}, {"order": "spins opposed in none of the Cr–Cr pairs at 5.69 Å, 1/4 at 6.98 Å and half at 7.25 Å", "energy_meV_per_magnetic_atom": 9.6}, {"order": "spins opposed in all of the Cr–Cr pairs at 5.69 Å, 1/4 at 6.98 Å and half at 7.25 Å", "energy_meV_per_magnetic_atom": 67}]}, "ground_state": {"method": "r²SCAN+rVV10", "program": "dft", "energy_above_hull_meV_per_atom": 56}, "notes_on_the_results": {"notes": ["By their coarse meshes of k-points, the list's energies can be several meV off.", "The magnetic order is undecided, since the lowest states are too close to rank with confidence. One of them has opposed spins and no net moment, and the values are for another.", "This is the lowest state found from 13 collinear starts. The list's distances and energies, per Cr, are from rougher runs with fewer k-points, on the structure relaxed from parallel spins. With the full k-points, and relaxed only where that promised a gain, the best other state lies 2.2 meV per Cr higher. The list leaves out further states, from +18.8 up.", "It is a half-metal, with its gap in the minority spin."]}}